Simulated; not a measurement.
{"formula": "Sr2YVO6", "space_group": "C2/m", "property": "relaxed structure and formation energy", "method": {"name": "r²SCAN", "program": "dft", "known_error": "On oxides and halides in our tests, it missed measured formation enthalpies by 0.07 eV per atom and volumes by 1% on average. Its competing phases and elements may have used any of our builds. Put on one zero, their energies agreed within 0.13 meV per atom in nine of ten, but about one magnetic run in fifty ended in another state."}, "notes": ["A learned potential took the relaxation's first steps, and DFT finished it. No distortion of lower symmetry was looked for, except any that an order of spins or orbitals brings, so the crystal may be unstable against one.", "The hull is built from a list of measured and predicted phases of these elements, in the same method. Most of those were relaxed by a learned potential and then loosely by DFT, which in a few left the potential's cell as it was.", "In our tests the cohesive energies of 22 transition metals missed by 0.4 eV per atom on average, and a compound carries its elements' errors in proportion.", "A label such as O1 counts that element's sites, in the structure's order.", "The formation energy is relative to fcc Sr (ferromagnetic in r²SCAN, unlike the real metal; the moments lower that metal by about 8 meV per Sr atom), hcp Y (ferromagnetic in r²SCAN, unlike the real metal; the moments lower that metal by about 40 meV per Y atom), bcc V and O₂ molecules.", "The gap in r²SCAN is typically 20 to 30% too narrow, by our tests."], "values": {"formation_energy_eV_per_atom": -3.184, "energy_above_hull_meV_per_atom": 117, "cohesive_energy_eV_per_atom": 6.13, "band_gap_eV": 1.93, "gap_is_direct": true, "least_direct_gap_eV": 1.93, "density_g_per_cm3": 5.17, "volume_Å3_per_atom": 13.2, "magnetic_order": "none", "dimensions_of_bonding": 3, "is_polar": false, "nearest_neighbours_Å": {"V–O": 1.88, "Y–O": 2.22, "Sr–O": 2.53}, "neighbours": {"Sr": "12 O at 2.53 to 3.25 Å [distorted SrO₁₂ cuboctahedron]", "Y": "6 O at 2.22 Å [YO₆ octahedron]", "V": "6 O at 1.88 Å [VO₆ octahedron]", "O1": "1 V at 1.88 Å, 1 Y at 2.22 Å and 3 Sr (1 at 2.53 and 2 at 2.89 Å)", "O2": "1 V at 1.88 Å, 1 Y at 2.22 Å and 4 Sr (2 at 2.61 to 2.64 and 2 at 3.06 to 3.16 Å)"}, "shortest_distances_of_other_pairs_Å": {"Sr–V": 3.46, "Sr–Y": 3.49, "Sr–Sr": 3.98}, "lowest_mixture_of_other_formulas": [{"formula": "Sr3V2O8", "space_group": "R-3m", "share_of_atoms": 0.65, "formation_energy_eV_per_atom": -3.125, "structure_is_from": "the Materials Project"}, {"formula": "SrY2O4", "space_group": "Pnma", "share_of_atoms": 0.35, "formation_energy_eV_per_atom": -3.626, "structure_is_from": "the Materials Project"}], "energy_above_that_mixture_meV_per_atom": 117}, "structure": {"cell": {"a": 9.828, "b": 5.697, "c": 5.76, "beta": 125.08}, "sites": [["Sr", "4i", 0.2473, 0, 0.7393], ["Y", "2a", 0, 0, 0], ["V", "2d", 0, 0.5, 0.5], ["O", "4i", 0.2721, 0, 0.201], ["O", "8j", 0.039, 0.2677, 0.3118]], "relaxed_in": "r²SCAN", "before_relaxation": {"source": "a calculated one from the Alexandria database", "space_group": "C2/m", "cell": {"a": 9.937, "b": 5.769, "c": 5.821, "beta": 124.98}, "sites": [["Sr", "4i", 0.2474, 0, 0.7378], ["Y", "2a", 0, 0, 0], ["V", "2d", 0, 0.5, 0.5], ["O", "4i", 0.2716, 0, 0.1968], ["O", "8j", 0.0412, 0.2668, 0.3131]]}}, "notes_on_the_results": {"notes": ["Through its 12 O, Sr shares faces with 6 Sr, 4 Y and 4 V, and corners with 12 Sr. Through its 6 O, Y shares faces with 8 Sr, and corners with 6 V. Through its 6 O, V shares faces with 8 Sr, and corners with 6 Y.", "Another structure of this formula, one from the Materials Project in space group Fm-3m, lies 25 meV per atom above the crystal.", "No moments survive from a start with parallel spins.", "The band gap is direct, at the zone-boundary point k = (1, 0, 0). Here k is in the reciprocal axes of the conventional cell."]}, "run_times": {"relaxation_and_ground_state": ["The learned potential PET-OMat, first guess at the structure, which DFT may not use (10 atoms): 7 s on 4 vCPUs (AMD EPYC).", "r²SCAN single point, 2 runs (10 atoms): 9 s (4×4×4 k-mesh, spin-polarised) and 16 s (300 k-points) on 4 vCPUs (AMD EPYC).", "r²SCAN relaxation (10 atoms, 4×4×4 k-mesh, 6 steps): 13 s on 4 vCPUs (AMD EPYC).", "r²SCAN single point with band energies, 2 runs (10 atoms, 4×4×4 k-mesh): 8 s (bands at 5 k-points) and 14 s (bands at 133 k-points) on 4 vCPUs (AMD EPYC).", "Together these used 4.5 vCPU-minutes."]}}